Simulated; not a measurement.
{"formula": "Li11Nb12O36", "space_group": "P1", "property": "effective masses", "method": {"name": "r²SCAN without spin–orbit coupling or phonons, as the bare bands' conductivity masses, averaged over each edge's carriers at 300 K", "program": "The DFT code and BoltzTraP2 26.3.1", "known_error": "We have no test on magnets or on bands as narrow as its electrons' and holes', whose masses depend strongly on the functional, and whose real carriers often hop as small polarons."}, "notes": ["A carrier's mass is the harmonic mean over directions.", "The distance to the next band is the least at one k-point, among the states within 0.1 eV of the edge.", "A density-of-states mass is that of one band with both spins which would hold as many carriers.", "The moments are held in their order, which a real crystal may have lost at 300 K. Another order, even of nearly the same energy, can halve or double a heavy mass.", "Values are capped at 50 mₑ. A heavier mass is only rough, and the interpolation's noise can make it far too light.", "Coordinates of k are in the reciprocal axes of the conventional cell.", "The remaining notes are on the crystal's structure and ground state.", "Where the moments lie on non-metals, the gap in r²SCAN can be far narrower than a hybrid functional's.", "r²SCAN can choose the wrong magnetic order, or give one to a crystal that really has none."], "caution": "Some of these results are doubtful; see the notes after them.", "structure": {"cell": {"a": 5.169, "b": 5.494, "c": 25.488, "alpha": 86.64, "beta": 90.07, "gamma": 62.09}, "sites": [["Li", "1a", 0, 0, 0], ["Li", "1a", -0.0077, 0.005, 0.5006], ["Li", "1a", -0.0035, 1.002, 0.7509], ["Li", "1a", 0.1273, 0.7815, 0.2389], ["Li", "1a", 0.3279, 0.3345, 0.8339], ["Li", "1a", 0.3283, 0.3373, 0.5845], ["Li", "1a", 0.3366, 0.3385, 0.0834], ["Li", "1a", 0.3289, 0.3378, 0.3347], ["Li", "1a", 0.6601, 0.6698, 0.6676], ["Li", "1a", 0.6654, 0.667, 0.9177], ["Li", "1a", 0.6614, 0.6739, 0.4191], ["Nb", "1a", 0.0679, 0.9153, 0.1189], ["Nb", "1a", 0.0391, 0.9147, 0.8707], ["Nb", "1a", 0.0379, 0.9179, 0.6211], ["Nb", "1a", 0.0353, 0.9205, 0.3705], ["Nb", "1a", 0.3695, 0.2504, 0.7042], ["Nb", "1a", 0.3803, 0.247, 0.9535], ["Nb", "1a", 0.3698, 0.2531, 0.4547], ["Nb", "1a", 0.441, 0.2099, 0.2034], ["Nb", "1a", 0.7114, 0.5777, 0.2905], ["Nb", "1a", 0.7245, 0.5789, 0.0382], ["Nb", "1a", 0.7064, 0.5826, 0.7875], ["Nb", "1a", 0.7011, 0.5855, 0.5378], ["O", "1a", 0.1038, 0.5398, 0.4077], ["O", "1a", 0.1074, 0.5306, 0.9065], ["O", "1a", 0.1478, 0.3149, 0.0137], ["O", "1a", 0.1419, 0.3235, 0.5143], ["O", "1a", 0.1962, -0.0075, 0.4305], ["O", "1a", 0.1977, -0.0152, 0.9304], ["O", "1a", 0.2908, 0.0797, 0.1381], ["O", "1a", 0.2815, 0.0712, 0.6385], ["O", "1a", 0.3061, 0.74, 0.5552], ["O", "1a", 0.321, 0.7363, 0.0573], ["O", "1a", 0.3262, 0.5366, 0.1617], ["O", "1a", 0.3548, 0.5339, 0.6568], ["O", "1a", 0.4491, 0.8699, 0.2427], ["O", "1a", 0.4384, 0.866, 0.7401], ["O", "1a", 0.4804, 0.6593, 0.3495], ["O", "1a", 0.4769, 0.6535, 0.8472], ["O", "1a", 0.5302, 0.3202, 0.7639], ["O", "1a", 0.5159, 0.3462, 0.2652], ["O", "1a", 0.6152, 0.405, 0.4723], ["O", "1a", 0.6174, 0.4018, 0.9716], ["O", "1a", 0.6419, 0.0695, 0.888], ["O", "1a", 0.6421, 0.0775, 0.3884], ["O", "1a", 0.6928, 0.8642, 0.9889], ["O", "1a", 0.6875, 0.8683, 0.4902], ["O", "1a", 0.7774, 0.2013, 0.0748], ["O", "1a", 0.77, 0.2019, 0.5738], ["O", "1a", 0.8089, -0.0117, 0.6807], ["O", "1a", 0.8373, -0.0064, 0.1827], ["O", "1a", 0.8624, 0.6556, 0.5975], ["O", "1a", 0.8828, 0.6614, 0.0935], ["O", "1a", 0.9568, 0.7378, 0.3061], ["O", "1a", 0.9496, 0.7358, 0.8049], ["O", "1a", 0.9743, 0.4039, 0.7217], ["O", "1a", 1.0038, 0.3891, 0.2272], ["O", "1a", 1.0271, 0.2096, 0.3246], ["O", "1a", 1.023, 0.1985, 0.8232]], "relaxed_in": "r²SCAN", "starting_structure": "a calculated one from the Materials Project"}, "values": {"electron_mass_mₑ": 4.4, "electron_masses_by_direction_mₑ": {"at 6° from [1−10]": 1.8, "at 2° from [110]": 8.4, "normal to the ab plane": "over 50"}, "electron_density_of_states_mass_mₑ": 2.0, "effective_density_of_conduction_states_at_300_K_per_cm3": 7.2e+19, "conduction_bottom_at": "zone-boundary point k = (0, 0.5, 0)", "distance_to_the_next_conduction_band_of_its_spin_eV": 2.47, "distance_to_the_conduction_bottom_of_the_other_spin_eV": 2.51, "hole_mass_mₑ": 9.3, "hole_masses_by_direction_mₑ": {"at 3° from a": 4.0, "at 5° from the normal to the ac plane": 14, "normal to the ab plane": "over 50"}, "hole_density_of_states_mass_mₑ": 3.4, "effective_density_of_valence_states_at_300_K_per_cm3": 1.6e+20, "valence_top_at": "Γ", "distance_to_the_next_valence_band_of_its_spin_eV": 0.09, "distance_to_the_valence_top_of_the_other_spin_eV": 0.13}, "ground_state": {"method": "r²SCAN", "program": "dft", "energy_above_hull_meV_per_atom": 29, "magnetic_order": "ferromagnetic", "kind_of_order_is_decided_in_this_method": false}, "notes_on_the_results": {"notes": ["Electrons, whose edge lies at the zone-boundary point k = (0, 0.5, 0): 1.76 mₑ at 6° from [1−10], 8.36 at 2° from [110] and over 100000 normal to the ab plane, with a harmonic mean of 4.36. Their density-of-states mass, that of one band with both spins which would hold as many carriers as all their valleys do, is 2.01 mₑ. At the edge's own wavevector, the next band of its spin lies 2.59 eV higher. Among the states within 0.1 eV of the edge, that vertical distance falls to about 2.47 eV. The other spin's edge lies about 2.51 eV higher.", "Holes, whose edge lies at Γ: 4.04 mₑ at 3° from a, 13.6 at 5° from the normal to the ac plane and 4100 normal to the ab plane, with a harmonic mean of 9.35. Their density-of-states mass, that of one band with both spins which would hold as many carriers as all their valleys do, is 3.39 mₑ. At the edge's own wavevector, the next band of its spin lies 0.12 eV lower. Among the states within 0.1 eV of the edge, that vertical distance falls to about 0.09 eV. The other spin's edge lies about 0.13 eV lower.", "The gap of these bands, 1.08 eV, is well under HSE06's, 2.37, so their edges may be other states than the real ones, or have other shapes.", "The remaining notes are on the crystal's structure and ground state.", "The crystal's relaxation moved far from the starting structure.", "The magnetic order is undecided, since the lowest states are too close to rank with confidence."]}, "run_times": {"this_property": ["r²SCAN single point with band energies, 7 runs (59 atoms, 98 k-points, spin-polarised): from 5.3 min (bands at 50 k-points) to 13 min (bands at 127 k-points) on 16 vCPUs (AMD EPYC), summing to 53 min.", "BoltzTraP2, band interpolation and Boltzmann transport (59 atoms, 31 bands, 265 irreducible k-points): 5 s on 4 vCPUs (AMD EPYC).", "Together these used 14 vCPU-hours."]}}